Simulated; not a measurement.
{"formula": "ZrW2O8", "space_group": "P-3m1", "property": "pair of antisites", "of": {"defect": "W and Zr on each other's sites", "charge": 0}, "method": {"name": "r²SCAN+rVV10 supercell, relaxed in a fixed cell", "program": "dft", "known_error": "It wasn't checked against measurement; in our tests larger cells changed it by up to 0.52 eV, and may change it by more where the two atoms aren't neighbours or leave their sites."}, "notes": ["Two nearby atoms of unlike elements, from among W and Zr, were exchanged in a supercell of 66 atoms that repeats every 10.3 Å, and all atoms were relaxed in the fixed cell.", "Only the neutral defect was calculated, though in a crystal with a gap a charged one may cost less.", "The values leave out spin–orbit coupling.", "The remaining notes are on the crystal's structure and ground state.", "In a wide-gap oxide of Ti, V, Nb, Ta, Mo or W, the gap in r²SCAN+rVV10 is typically 0 to 15% below the measured edge of absorption, by our tests."], "caution": "The crystal's structure or ground state is in some doubt; see the notes after the results.", "values": {"energy_to_exchange_two_nearby_atoms_eV": 3.12}, "structure": {"cell": {"a": 5.955, "c": 5.417}, "sites": [["Zr", "1a", 0, 0, 0], ["W", "2d", "1/3", "2/3", 0.3132], ["O", "2d", "1/3", "2/3", 0.631], ["O", "6i", 0.1675, 0.8325, 0.2133]], "relaxed_in": "r²SCAN+rVV10", "starting_structure": "a calculated one from the Alexandria database"}, "ground_state": {"method": "r²SCAN+rVV10", "program": "dft", "energy_above_hull_meV_per_atom": 82, "magnetic_order": "none"}, "notes_on_the_results": {"notes": ["The pair is W–Zr (3.83 Å), whose exchange takes 3.12 eV.", "The mean distance to the atoms that were nearest to each site goes from 1.78 to 2.00 Å with Zr on W's site (4 O, which end at 1.82 to 2.15 Å) and from 2.08 to 1.91 Å with W on Zr's site (6 O, which end at 1.75 to 2.03 Å). The distances that shorten by 0.4 Å or more, to under 3.6 Å, are 2 O–Zr from 3.45 to 2.87 Å, 6 O–W from 3.45 to 3.01 Å, 4 O–O from 3.55 to 2.99 Å, 3 O–O from 3.72 to 3.01 Å, 2 O–O from 3.55 to 3.07 Å, 4 O–O from 3.72 to 3.15 Å and 4 more, which may include new bonds. In all, 2 O move by 0.7 Å.", "The crystal's gap in r²SCAN+rVV10 is 4.01 eV, and the swap leaves 6.0 electrons in it, about 0.8 eV above the valence band, and 2.0 empty states in it, about 3.1 eV above the valence band, and 4.0 empty states in it, about 3.6 eV above the valence band. Further filled levels lie up to about 0.2 eV above the valence band.", "The swap is set against the supercell relaxed without it, which lies 0.20 eV under the undistorted crystal. A learned potential (PET-OMat) finds the crystal itself ready to distort, as DFT does, so DFT started from the undistorted crystal. Other minima weren't looked for, and one may be lower.", "The remaining notes are on the crystal's structure and ground state.", "The crystal's relaxation moved far from the starting structure.", "Another structure of this formula, one built by analogy with a form of ZrMo₂O₈, in space group C2/m, lies 20 meV per atom below the crystal."]}, "run_times": {"this_property": ["The learned potential PET-OMat, relaxations of a supercell with an antisite pair (66 atoms, 1 defect position): 66 s on 16 vCPUs (AMD EPYC).", "r²SCAN+rVV10 relaxation in a fixed cell, 2 runs (66 atoms, 2×2×2 k-mesh): 29 s (7 steps) and 30 s (11 steps) on 16 vCPUs (AMD EPYC).", "r²SCAN+rVV10 single point, 4 runs (66 atoms): from 24 s (2×2×2 k-mesh, spin-polarised) to 46 s (3×3×3 k-mesh) on 16 vCPUs (AMD EPYC), summing to 2.2 min.", "r²SCAN+rVV10 single point (11 atoms, 162 k-points): 7 s on 4 vCPUs (AMD EPYC).", "Together these used 69 vCPU-minutes.", "Its runs, timed or not, include those on the perfect crystal."]}}